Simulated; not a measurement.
{"formula": "Li3Ba2HgSb4", "space_group": "P-4m2", "property": "plasma frequency and Fermi velocity", "method": {"name": "r²SCAN+rVV10", "program": "The DFT code and BoltzTraP2 26.3.1", "known_error": "In our tests on 28 metals, its plasma frequencies missed the measured ones by 13% in the median and were mostly too high, most of all in the magnets Fe and FeSn, at 1.7 and 2.6 times the measured."}, "notes": ["BoltzTraP2 interpolated the bands from 1260 irreducible k-points. The sums over the Fermi surface are at 300 K, without spin–orbit coupling. The plasma frequency is Drude's, unscreened. All electrons are taken to have one mean free path λ, which isn't calculated. Correlations that make electrons heavier are left out."], "values": {"plasma_frequency_eV": 4.34, "rms_fermi_velocity_1e5_m_per_s": 15.0, "resistivity_times_mean_free_path_1e-16_ohm_m2": 39.1, "lowest_plasma_frequency_eV": 0.24, "highest_plasma_frequency_eV": 5.32, "resistivity_times_mean_free_path_along_best_axis_1e-16_ohm_m2": 26.1, "resistivity_times_mean_free_path_along_worst_axis_1e-16_ohm_m2": null}, "structure": {"cell": {"a": 4.78, "c": 11.647}, "sites": [["Li", "1a", 0, 0, 0], ["Li", "2g", 0, 0.5, 0.3749], ["Ba", "2g", 0, 0.5, 0.7453], ["Hg", "1b", 0.5, 0.5, 0], ["Sb", "1c", 0.5, 0.5, 0.5], ["Sb", "1d", 0, 0, 0.5], ["Sb", "2g", 0, 0.5, 0.1423]], "relaxed_in": "r²SCAN+rVV10", "starting_structure": "a calculated one from the Alexandria database"}, "ground_state": {"method": "r²SCAN+rVV10", "program": "dft", "energy_above_hull_meV_per_atom": 0, "magnetic_order": "none"}, "notes_on_the_results": {"notes": ["The plasma frequency is 5.32 eV in the ab plane and 0.24 along c, with a root mean square of 4.34. On their own k-mesh, these sums have 0.086 states per eV and atom at the Fermi level.", "The resistivity times λ is 26.1 × 10⁻¹⁶ Ω m² in the ab plane and 11000 along c, with a harmonic mean of 39.1. A product of over 999 isn't given as a value, since it is only rough, and the k-mesh's noise can make it far too low."]}, "run_times": {"this_property": ["r²SCAN+rVV10 single point with band energies, 9 runs (10 atoms, 192 k-points): from 12 s (bands at 40 k-points) to 34 s (bands at 320 k-points) on 16 vCPUs, summing to 3.3 min.", "BoltzTraP2, band interpolation and Boltzmann transport, 5 runs (10 atoms, 4 bands): from 6 s (495 irreducible k-points) to 15 s (1,260 irreducible k-points) on 4 vCPUs (Intel Xeon), summing to 43 s.", "Together these used 56 vCPU-minutes."]}}